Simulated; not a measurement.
{"film": "amorphous In–Zn oxide (In:Zn = 1:1)", "defect": "an oxygen vacancy", "method": "Plane-wave PAW DFT in VASP 6.6.1, with the potentials In_d, Ga_d_GW, Zn, O and H, at 450 eV, in a periodic amorphous cell of about 72 metal atoms, made self-consistent at the one k-point (¼, ¼, ¼). Each run begins with a rough one in PBEsol, which in a charged cell gives a BRMIX warning, as it starts from neutral atoms. Every run is a single point at a structure that r²SCAN relaxed in our DFT code, in a cell that a learned potential had quenched. A defect's structure is a minimum from a search about one site. It needn't be the lowest there, nor its charge the stable one. The cell has one defect for about 100 O, and a uniform background cancels any charge. Its O are matched to the perfect film's by the least movement, which also names any vacant site, and a distance from the defect is from the nearest of that site and its H. r²SCAN and LAK are meta-GGAs, and HSE06 is a screened hybrid. A quadrupole coupling, as NMR sees it, is C_Q = eQV_zz/h, where V_zz is the largest principal value in size of the electric field gradient at the nucleus, with the atoms at rest and no spin. η is that tensor's asymmetry, from 0 to 1, and near 1 the sign of C_Q means little. Q is 2.85783 for ²H, −25.58 for ¹⁷O, 772 for ¹¹⁵In, 107 for ⁷¹Ga and 122 for ⁶⁷Zn, in mb (Pyykkö, Mol. Phys. 116, 1328, 2018), the last good to 8%. The cores are frozen, so their polarisation is left out. The atoms described are any H, any hydroxyl's O, the nearest metal to any H on metal and, where electrons are trapped, the nearby metal or pair of metals whose spheres gain most s electrons in r²SCAN. Beside an H, those must also match the metals that hold the electrons in our DFT code. If that leaves no O or no metal, the most changed one is added, which is that within 4 Å whose 1s level the defect moves most, up or down. In, Ga and Zn count as bonded to O within 2.65, 2.35 and 2.5 Å, and to H within 2.45, 2.2 and 2.25, and H to O within 1.3.", "film's_making": "The film is modelled by 7 cubic, periodic and stoichiometric cells of 162 atoms, with no surface and no hydrogen of their own. A learned potential cooled each from a melt, at 10 K/ps from 1,900 to 700 K, at no pressure. 5 more of this film's cells were dropped for beginning to crystallise. r²SCAN relaxed the cells to zero pressure, though a cube keeps a shear stress of about 1 GPa, and aged them: it put a vacancy (neutral, and +2) or a proton at each O, or a hydride beside each metal atom, relaxed, undid that and relaxed again, and kept any form that was over 0.04 eV lower with no O–O or metal–metal bond. A wider search can still find lower ones. A sputtered or ALD film isn't made so, and its structure may differ.", "known_errors": "Against PySCF's r²SCAN with all electrons in 11 small molecules, the gradients at In, Ga and Zn were on average 10 to 12% too small with the usual potentials, and 2 to 4% with semicore ones, which free the next s and p shells. With either they were about 4% too small at O, and 3% too large at H. In four cells of amorphous InGaZnO₄, semicore potentials raised In's by 10%, Ga's by 9% and Zn's by 4%. No value here is corrected for that. In five defects' cells with the usual potentials, a cutoff of 600 eV or four k-points moved an element's in r²SCAN by under 1% on average. No larger cell was tried, and no second code has repeated a film.", "lab_check": "Against seven measured couplings of Zn, Ga and O in crystalline oxides and hydroxides, r²SCAN's median miss was 20%, which misses our bar of 15%, LAK's 20% and HSE06's 18%. r²SCAN's were 20 to 26% too small at three Ga, 43% at the one Zn, and up to 17% too large at three O. With semicore potentials, which we tried afterwards, its median miss was 18%. We found none at In or H, or in a film.", "series": "Quadrupole couplings: oxygen vacancies in amorphous In–Zn oxide (In:Zn = 1:1)", "cell": {"name": "cell 3, site 123", "atoms_with_no_defect": "In36 Zn36 O90", "side_Å": 12.68, "film's_density_g/cm³": 6.32}, "charge": "0", "metals_about_the_vacant_site_in_the_perfect_film": "InZn3", "atoms_within_4_Å_of_the_defect_or_described_below,_by_their_numbers_in_this_cell,_xyz_in_Å": "the vacant site: 0.00 0.00 0.00; Zn 49: -0.04 -0.99 -0.92; Zn 62: 1.29 1.18 -0.41; Zn 40: 0.92 -0.67 1.53; In 19: -1.25 1.55 1.18; O 118: -0.61 0.20 2.70; O 120: 0.74 2.49 1.04; O 83: -1.72 -1.65 -1.64; O 76: 2.65 -1.33 0.57; Zn 38: -2.88 -0.30 -0.85; O 112: 1.31 -1.86 -2.04; O 132: -2.89 0.20 1.00; O 82: 0.57 -2.53 1.90; O 103: 1.02 2.38 -1.99; O 98: -1.60 2.86 -0.46; O 100: 3.01 0.62 -1.30; In 27: -0.97 2.21 -2.51; O 125: -2.58 0.91 -2.39; O 114: 2.22 -0.07 2.92; O 136: -0.08 0.36 -3.77; In 18: 3.29 -1.55 -1.36; In 28: -2.55 -0.67 2.93", "about_this_form": ["In r²SCAN this form's highest filled level lies 0.3 to 0.7 eV under the conduction edge. "], "nuclei": [{"nucleus": "¹⁷O of atom 112", "is": "the most changed O within 4 Å", "neighbours_(and_how_many_O_each_metal_has)": "Zn at 1.93 Å (4 O), Zn at 1.96 Å (2 O), Zn at 1.97 Å (5 O), In at 2.12 Å (5 O)", "from_the_defect_Å": 3.06, "in_the_perfect_film": "Zn at 1.92 Å (4 O), Zn at 1.95 Å (5 O), Zn at 1.98 Å (4 O), In at 2.09 Å (5 O)", "moved_from_there_Å": 0.12, "in_the_perfect_film_in_r²SCAN": {"C_Q_MHz": -2.02, "η": 0.44}, "C_Q_MHz": {"r²SCAN": 1.22, "LAK": 1.16, "HSE06": -1.28}, "η": {"r²SCAN": 0.89, "LAK": 0.94, "HSE06": 0.97}}, {"nucleus": "⁶⁷Zn of atom 49", "is": "a metal with a share of the trapped electrons", "neighbours": "O at 1.95 and 1.96 Å; nearest metal Zn at 2.59 Å", "from_the_defect_Å": 1.35, "in_the_perfect_film": "O at 1.96, 1.97, 1.98 and 2.06 Å; nearest metal Zn at 2.85 Å", "moved_from_there_Å": 0.81, "s_electrons_gained_in_r²SCAN": 0.12, "in_the_perfect_film_in_r²SCAN": {"C_Q_MHz": 17.9, "η": 0.47}, "C_Q_MHz": {"r²SCAN": 40.9, "LAK": 42.2, "HSE06": 42.2}, "η": {"r²SCAN": 0.16, "LAK": 0.18, "HSE06": 0.19}}, {"nucleus": "⁶⁷Zn of atom 62", "is": "a metal with a share of the trapped electrons", "neighbours": "O at 2.00, 2.01 and 2.04 Å; nearest metal Zn at 2.59 Å", "from_the_defect_Å": 1.8, "in_the_perfect_film": "O at 1.98, 1.98, 2.00 and 2.04 Å; nearest metal Zn at 2.85 Å", "moved_from_there_Å": 0.21, "s_electrons_gained_in_r²SCAN": 0.06, "in_the_perfect_film_in_r²SCAN": {"C_Q_MHz": 17.5, "η": 1.0}, "C_Q_MHz": {"r²SCAN": 19.0, "LAK": 19.2, "HSE06": 19.4}, "η": {"r²SCAN": 0.57, "LAK": 0.53, "HSE06": 0.56}}], "other_atoms_within_4_Å": {"columns": "the atom (and its neighbours), its distance from the defect in Å, C_Q in MHz in the perfect film in r²SCAN, the same here in r²SCAN, LAK and HSE06, and η here in r²SCAN", "rows": ["Zn 40 (4 O, was 5 O) 1.91 9.1 7.0 6.6 6.4 0.67", "In 19 (5 O, was 6 O) 2.31 -109 165 161 173 0.94", "O 118 (In2Zn2) 2.78 -3.28 2.24 2.09 2.41 0.83", "O 120 (In2Zn2) 2.80 -2.33 2.65 2.47 2.71 0.59", "O 83 (In2Zn2) 2.89 1.52 -2.25 -2.02 -2.39 0.69", "O 76 (In3Zn) 3.01 2.46 2.29 2.21 2.32 0.47", "Zn 38 (4 O) 3.02 22.4 22.8 23.2 23.1 0.54", "O 132 (In2Zn, was In2Zn2) 3.07 2.51 3.28 2.99 3.51 0.68", "O 82 (In2Zn) 3.21 4.29 4.68 4.40 4.93 0.44", "O 103 (InZn3) 3.27 -2.49 -2.19 -2.03 -2.39 0.86", "O 98 (In3Zn) 3.31 -1.93 2.00 1.85 2.17 0.82", "O 100 (InZn3) 3.34 1.92 2.07 2.08 2.05 0.37", "In 27 (6 O) 3.48 266 246 244 257 0.95", "O 125 (In2Zn2) 3.63 2.16 2.31 2.17 2.46 0.65", "O 114 (InZn3) 3.66 -3.04 3.05 2.96 3.17 0.90", "O 136 (In3Zn) 3.79 1.95 1.72 1.63 1.75 0.80", "In 18 (5 O) 3.89 -288 -317 -315 -333 0.16", "In 28 (5 O) 3.94 142 149 148 161 0.72"]}, "run_times": ["r²SCAN ground state, with core levels and field gradients, in VASP, 2 runs (161 to 162 atoms): 647 to 766 s each on 16 vCPUs (AMD EPYC).", "LAK ground state, with core levels and field gradients, in VASP (161 atoms): 596 s on 16 vCPUs (Intel Xeon).", "HSE06 ground state, with core levels and field gradients, in VASP (161 atoms): 2,517 s on 16 vCPUs (AMD EPYC)."]}